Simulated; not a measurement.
{"material": "amorphous SiO₂/largely crystalline HfO₂ with an oxide layer of 50% Ag and 50% Mg", "family": "dipole layers between amorphous silica and largely crystalline hafnia", "design": {"dopant": "Mg", "codopant": "Ag", "share": 50}, "added_cations_1e14_per_cm2": {"Ag": 3.63, "Mg": 3.63}, "method": "Learned potentials made this structure. NEP89 quenched the two films, and PET-MAD relaxed them, and then, with every mass set to 25 u, melted the middle of the stack at 5000 K, held it at 3200 K for 4.5 ps, cooled it to 1400 K in 9 ps and then to 100 K, and relaxed it. r²SCAN at 500 eV (PAW, Γ point, dipole correction) then relaxed it for up to 12 steps, towards 0.12 eV/Å. Atoms tagged 0 stayed where the potentials put them, and those tagged 2 moved as one body. The undoped stacks' and crystalline oxides' values were calculated beforehand in the DFT code, with the same PAW files. A threshold shift is the vacuum step of a blank, which is the same stack with a layer of HfO₂, less this stack's.", "check_against_measurements": "This method missed its check: for six elements, differences between mean shifts were 0.32 V off, where 0.25 was allowed and predicting no change gives 0.44. That supports a large change's direction, and not its size. The other quantities are unchecked. No measured shift was compared for Ag.", "limits": "There is no silicon channel, gate metal or fixed charge, and the layer was put at the interface by hand. The potentials have no explicit long-range electrostatics. PET-MAD's energies favour large dipoles more than r²SCAN's do, so it probably exaggerates differences between layers. The slab's free faces can set its gap. The melt's height is fixed by an assumed volume for each oxide, which the added thickness mostly repeats.", "note": "This is one small glass. Its step scatters from glass to glass by 0.6 to 1.2 V, depending on the layer, so only the mean of many is a prediction. A state's shares are as the DFT code divides it among the atoms, and another division would give other shares.", "zero_of_the_shifts": "The blank only adds HfO₂ to HfO₂, which should shift nothing, yet its vacuum step lies 0.26 ± 0.05 V from that of the stack with no layer, for an unknown cause. So the zero of these shifts is unsure by about that much, and those from the blank were mostly more negative than the measured ones.", "threshold_shift_of_all_cells_V": {"mean": -0.776, "standard_error": 0.081, "cells": 123, "mean_from_the_stack_with_no_layer": -0.506}, "r2SCAN": {"vacuum_step_hafnia_less_silica_eV": -0.643, "slab_gap_eV": 2.428, "highest_filled_state_shares": {"O": 0.53, "Si": 0.0, "Hf": 0.03, "Ag": 0.44, "Mg": 0.0}, "lowest_empty_state_shares": {"O": 0.41, "Si": 0.02, "Hf": 0.06, "Ag": 0.48, "Mg": 0.02}, "threshold_shift_V": -1.743, "largest_force_left_eV_per_angstrom": 0.062, "dopants": {"Ag": {"effective_coordination_number": 2.99, "oxygen_bond_angstrom": 2.291, "share_of_its_oxygens_on_Si": 0.36, "share_of_its_oxygens_on_Hf": 0.82}, "Mg": {"effective_coordination_number": 3.87, "oxygen_bond_angstrom": 2.005, "share_of_its_oxygens_on_Si": 0.77, "share_of_its_oxygens_on_Hf": 0.46}}, "Si_O_Si_bridges": 38, "oxygens_on_one_Si": 20, "O_O_bonds": 0}, "structure_from_the_learned_potentials": {"cell_angstrom": [10.5, 10.5, 28.0], "elements": "O Si Si Si O O O Si O O O Si Si O Si O Si Si Si O Si O O Si O O O Si Si O O O O O Si O O Si O O Si O O O O Si O O Si O O O O Si O Si O O O Si Si O O Si O O O O O O O O Hf O O Hf O O O O Hf O O Hf Hf O Hf O O O Hf O Hf O O O O O Hf O Hf O O O Hf O O Hf O O Hf Hf O O Hf O O O O Hf Hf O O O O Hf O Hf O O Hf O O O Hf O O O Hf O Hf O O Hf Ag O Ag Ag Mg Ag Mg O O Mg O O O Mg", "tags": "11100011111001000110111001011001110001011000001100101011000001110010000121212211121221122211111221212111221211112122221122111122221211222222112111111111111111", "positions_angstrom": [[1.548, 10.181, 10.468], [4.052, 4.306, 11.325], [6.725, 6.962, 8.955], [1.159, 3.825, 5.834], [6.919, 7.622, 5.85], [6.469, 1.469, 6.072], [9.986, 4.452, 9.855], [1.412, 4.682, 13.017], [6.941, 6.669, 16.985], [4.315, 0.191, 12.119], [3.727, 8.1, 11.524], [8.874, 3.632, 6.16], [10.361, 4.846, 8.335], [6.974, 8.24, 15.237], [3.841, 4.795, 5.638], [1.033, 4.197, 7.421], [7.846, 0.888, 6.749], [8.271, 1.41, 9.761], [7.903, 0.644, 14.74], [4.77, 3.497, 5.239], [8.355, 4.383, 10.1], [9.813, 0.97, 9.816], [5.852, 7.959, 12.862], [8.081, 8.376, 6.734], [1.217, 0.791, 8.071], [0.356, 5.885, 13.026], [1.856, 8.238, 7.252], [6.599, 3.476, 18.524], [0.531, 10.481, 9.32], [8.982, 2.022, 6.453], [10.392, 9.069, 8.704], [4.895, 3.019, 12.024], [6.012, 7.586, 10.261], [8.078, 4.345, 11.695], [2.26, 1.358, 6.968], [3.602, 4.779, 7.237], [3.718, 9.927, 8.462], [1.228, 1.81, 13.391], [2.317, 4.683, 5.046], [7.956, 2.988, 9.416], [4.2, 1.653, 12.762], [7.567, 8.204, 8.293], [1.594, 2.268, 5.82], [10.159, 4.002, 5.208], [4.715, 6.122, 5.317], [6.066, 3.047, 6.122], [4.92, 5.648, 11.725], [7.424, 1.13, 11.061], [0.318, 7.854, 7.728], [0.245, 6.421, 8.501], [8.044, 2.184, 14.139], [8.157, 9.908, 6.193], [7.057, 0.876, 16.145], [4.162, 3.597, 8.18], [0.54, 3.286, 13.246], [7.18, 8.548, 13.651], [7.372, 3.883, 5.598], [3.384, 2.216, 7.781], [7.768, 0.681, 8.334], [3.17, 9.232, 7.085], [5.41, 7.195, 6.326], [4.091, 4.02, 9.733], [7.596, 5.696, 9.471], [5.084, 7.279, 11.54], [5.585, 6.609, 7.842], [2.811, 0.039, 6.192], [0.405, 0.509, 12.979], [9.612, 7.793, 6.607], [8.996, 4.578, 7.482], [4.389, 8.449, 6.394], [5.712, 3.369, 7.694], [8.48, 7.617, 13.404], [4.255, 10.407, 22.525], [4.807, 1.745, 14.282], [5.728, 10.408, 21.14], [4.939, 0.667, 16.072], [2.963, 8.665, 22.898], [8.248, 6.907, 20.946], [7.172, 10.186, 13.599], [9.156, 9.87, 17.971], [1.326, 1.667, 17.054], [8.251, 3.408, 20.947], [2.645, 2.052, 12.672], [4.255, 3.408, 22.528], [6.84, 5.161, 21.432], [5.683, 9.797, 17.465], [0.601, 9.903, 14.666], [5.723, 6.909, 21.138], [0.156, 1.657, 22.948], [0.156, 8.659, 22.951], [8.691, 3.536, 15.708], [10.014, 2.404, 16.646], [8.614, 6.812, 15.657], [7.832, 5.209, 14.514], [2.319, 5.009, 14.339], [3.002, 10.409, 20.94], [5.403, 8.657, 22.954], [3.545, 1.475, 17.163], [9.507, 3.408, 22.529], [2.05, 8.557, 14.063], [1.589, 5.162, 21.426], [9.244, 10.386, 15.104], [7.326, 3.606, 17.081], [5.001, 3.597, 18.364], [1.593, 1.66, 21.425], [0.471, 6.911, 21.136], [4.541, 7.281, 18.172], [6.843, 1.658, 21.434], [1.769, 7.098, 17.075], [9.787, 5.188, 16.0], [7.377, 10.46, 18.404], [2.777, 6.974, 18.835], [5.727, 3.409, 21.141], [2.141, 5.106, 19.262], [1.592, 8.66, 21.424], [0.476, 10.41, 21.135], [0.154, 5.159, 22.951], [5.401, 5.159, 22.954], [1.496, 8.502, 19.234], [3.09, 3.275, 18.779], [9.505, 6.909, 22.528], [8.253, 10.402, 20.948], [7.034, 4.921, 19.279], [1.683, 1.842, 19.098], [1.158, 10.104, 16.675], [0.216, 8.636, 17.664], [3.0, 3.41, 20.944], [9.51, 10.406, 22.527], [8.214, 5.161, 22.902], [8.216, 1.66, 22.903], [5.272, 7.975, 16.45], [2.96, 5.164, 22.897], [6.929, 1.91, 19.092], [10.397, 7.966, 15.554], [6.841, 8.658, 21.431], [2.996, 6.918, 20.942], [0.475, 3.411, 21.136], [2.964, 1.661, 22.897], [4.252, 6.91, 22.526], [5.404, 1.658, 22.954], [7.674, 6.823, 18.828], [2.112, 3.581, 17.066], [8.214, 8.658, 22.904], [1.908, 6.853, 15.085], [3.685, 3.53, 15.382], [7.041, 8.641, 19.302], [0.192, 4.712, 18.015], [5.726, 10.439, 8.61], [8.907, 5.742, 12.838], [5.612, 5.494, 14.563], [3.349, 9.767, 10.452], [9.364, 7.049, 17.877], [1.58, 1.359, 14.943], [7.277, 2.58, 12.308], [2.515, 4.543, 11.79], [4.444, 9.494, 15.2], [3.973, 6.854, 15.335], [3.866, 9.08, 13.318]]}, "structure_after_r2SCAN": {"cell_angstrom": [10.5, 10.5, 28.0], "elements": "O Si Si Si O O O Si O O O Si Si O Si O Si Si Si O Si O O Si O O O Si Si O O O O O Si O O Si O O Si O O O O Si O O Si O O O O Si O Si O O O Si Si O O Si O O O O O O O O Hf O O Hf O O O O Hf O O Hf Hf O Hf O O O Hf O Hf O O O O O Hf O Hf O O O Hf O O Hf O O Hf Hf O O Hf O O O O Hf Hf O O O O Hf O Hf O O Hf O O O Hf O O O Hf O Hf O O Hf Ag O Ag Ag Mg Ag Mg O O Mg O O O Mg", "tags": "11100011111001000110111001011001110001011000001100101011000001110010000121212211121221122211111221212111221211112122221122111122221211222222112111111111111111", "positions_angstrom": [[1.528, 10.198, 10.469], [3.909, 4.187, 11.319], [6.721, 6.957, 8.954], [1.159, 3.825, 5.834], [6.919, 7.622, 5.85], [6.469, 1.469, 6.072], [9.968, 4.449, 9.853], [1.244, 4.462, 12.944], [6.59, 6.391, 16.831], [4.16, 0.057, 12.104], [3.576, 7.961, 11.385], [8.874, 3.632, 6.16], [10.361, 4.846, 8.335], [6.73, 8.086, 15.179], [3.841, 4.795, 5.638], [1.033, 4.197, 7.421], [7.846, 0.888, 6.749], [8.26, 1.408, 9.743], [7.616, 0.464, 14.63], [4.77, 3.497, 5.239], [8.329, 4.356, 10.054], [9.8, 0.973, 9.815], [5.605, 7.789, 12.846], [8.081, 8.376, 6.734], [1.217, 0.791, 8.071], [0.239, 5.73, 13.029], [1.856, 8.238, 7.252], [6.272, 3.179, 18.346], [0.517, 10.487, 9.317], [8.982, 2.022, 6.453], [10.392, 9.069, 8.704], [4.71, 2.886, 12.032], [5.963, 7.494, 10.274], [7.977, 4.258, 11.625], [2.26, 1.358, 6.968], [3.602, 4.779, 7.237], [3.718, 9.927, 8.462], [0.991, 1.614, 13.266], [2.317, 4.683, 5.046], [7.963, 2.97, 9.344], [4.001, 1.507, 12.764], [7.567, 8.204, 8.293], [1.594, 2.268, 5.82], [10.159, 4.002, 5.208], [4.715, 6.122, 5.317], [6.066, 3.047, 6.122], [4.77, 5.531, 11.696], [7.337, 1.115, 10.987], [0.318, 7.854, 7.728], [0.245, 6.421, 8.501], [7.777, 2.003, 14.025], [8.157, 9.908, 6.193], [6.768, 0.656, 16.019], [4.162, 3.597, 8.18], [0.317, 3.1, 13.073], [6.942, 8.391, 13.596], [7.372, 3.883, 5.598], [3.384, 2.216, 7.781], [7.768, 0.681, 8.334], [3.17, 9.232, 7.085], [5.41, 7.195, 6.326], [4.043, 3.952, 9.731], [7.599, 5.687, 9.437], [4.937, 7.155, 11.474], [5.585, 6.609, 7.842], [2.811, 0.039, 6.192], [0.168, 0.325, 12.819], [9.612, 7.793, 6.607], [8.996, 4.578, 7.482], [4.389, 8.449, 6.394], [5.712, 3.369, 7.694], [8.233, 7.459, 13.323], [3.912, 10.063, 22.35], [4.56, 1.584, 14.291], [5.385, 10.064, 20.965], [4.656, 0.451, 16.055], [2.62, 8.32, 22.722], [7.905, 6.562, 20.771], [6.904, 10.014, 13.477], [8.874, 9.586, 17.836], [0.949, 1.383, 16.933], [7.908, 3.063, 20.772], [2.447, 1.893, 12.641], [3.913, 3.064, 22.353], [6.497, 4.816, 21.257], [5.412, 9.551, 17.379], [0.309, 9.688, 14.5], [5.38, 6.564, 20.963], [-0.186, 1.313, 22.773], [-0.187, 8.315, 22.776], [8.398, 3.324, 15.577], [9.661, 2.166, 16.526], [8.292, 6.586, 15.557], [7.544, 5.021, 14.373], [2.124, 4.735, 14.281], [2.659, 10.064, 20.764], [5.06, 8.312, 22.778], [3.217, 1.199, 17.146], [9.164, 3.063, 22.353], [1.763, 8.35, 13.908], [1.246, 4.818, 21.251], [8.974, 10.215, 14.957], [7.013, 3.371, 16.92], [4.679, 3.307, 18.166], [1.25, 1.315, 21.25], [0.129, 6.567, 20.96], [4.185, 7.041, 18.005], [6.5, 1.314, 21.258], [1.44, 6.786, 16.891], [9.525, 4.965, 15.811], [7.114, 10.148, 18.347], [2.437, 6.638, 18.655], [5.384, 3.064, 20.966], [1.826, 4.767, 19.092], [1.249, 8.316, 21.248], [0.134, 10.065, 20.959], [-0.189, 4.815, 22.776], [5.058, 4.815, 22.779], [1.166, 8.159, 19.066], [2.776, 2.9, 18.62], [9.162, 6.564, 22.353], [7.911, 10.058, 20.772], [6.7, 4.6, 19.123], [1.305, 1.519, 18.96], [0.867, 9.833, 16.511], [-0.072, 8.35, 17.478], [2.657, 3.066, 20.769], [9.167, 10.061, 22.352], [7.871, 4.816, 22.726], [7.874, 1.316, 22.728], [4.958, 7.757, 16.322], [2.617, 4.82, 22.722], [6.602, 1.622, 18.915], [10.096, 7.743, 15.394], [6.498, 8.314, 21.256], [2.653, 6.573, 20.767], [0.132, 3.066, 20.96], [2.621, 1.317, 22.721], [3.91, 6.566, 22.351], [5.061, 1.314, 22.779], [7.349, 6.498, 18.661], [1.761, 3.261, 16.94], [7.871, 8.313, 22.729], [1.566, 6.618, 14.89], [3.505, 3.376, 15.413], [6.734, 8.299, 19.143], [-0.121, 4.486, 17.853], [5.712, 10.486, 8.679], [8.761, 5.625, 12.79], [5.32, 5.33, 14.444], [3.298, 9.69, 10.423], [9.019, 6.793, 17.69], [1.261, 1.151, 14.825], [7.079, 2.547, 12.233], [2.353, 4.394, 11.715], [4.149, 9.326, 15.123], [3.663, 6.704, 15.146], [3.603, 8.88, 13.252]]}, "run_times": ["melt and quench of 2 cells with the learned potential PET-MAD, 64 runs (158 atoms): 2,712 to 5,168 s each on 4 vCPUs (AMD EPYC, Intel Xeon).", "r²SCAN relaxation, 124 runs (158 atoms): 103 to 993 s each on 16 vCPUs (AMD EPYC, Intel Xeon).", "HSE06 single point, 3 runs (158 atoms): 887 to 1,082 s each on 16 vCPUs (Intel Xeon)."]}